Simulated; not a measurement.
{"formula": "Ba2AgO2F", "space_group": "R-3m", "property": "band gap under pressure", "method": {"name": "r²SCAN, from cells of slightly less and more volume with the shape and atoms relaxed, at 0 K", "program": "dft", "known_error": "In our tests of r²SCAN on nine mostly stiff crystals without moments, the gap's dE/d ln V was on average 1.0 eV from the measured one and its dE/dP 7 meV per GPa, though a soft crystal's error per GPa can be many times that."}, "notes": ["The remaining notes are on the crystal's structure and ground state.", "r²SCAN puts Cu's and Ag's filled d levels too high, so such a compound's gap is typically 0.8 to 1.5 eV too narrow, and can close."], "caution": "Some of these results are doubtful; see the notes after them.", "values": {"gap_slope_with_pressure_meV_per_GPa": null, "gap_slope_with_log_volume_eV": null, "least_direct_gap_slope_with_log_volume_eV": 1.71, "hydrostatic_bulk_modulus_GPa": 48.3}, "structure": {"cell": {"a": 4.186, "c": 26.774}, "sites": [["Ag", "3a", 0, 0, 0], ["Ba", "6c", 0, 0, 0.2297], ["O", "6c", 0, 0, 0.0757], ["F", "3b", 0, 0, 0.5]], "relaxed_in": "r²SCAN", "starting_structure": "a calculated one from the Alexandria database"}, "ground_state": {"method": "r²SCAN", "program": "dft", "energy_above_hull_meV_per_atom": 50, "band_gap_eV": 3.06, "magnetic_order": "none"}, "notes_on_the_results": {"notes": ["With 2% less and more volume (steps of 0.02 in ln V), and the shape and atoms relaxed, the pressure changes by +1.01 and −0.92 GPa, which is a bulk modulus of 48.3 GPa. Each 1% of volume changes a by 0.17% and c by 0.67%.", "The r²SCAN gap changes by +10 meV when squeezed and by −48 meV when stretched. Those make no single slope, as the bottom of the conduction bands moves to another k-point when squeezed. The squeezed side alone gives a dE/d ln V of −0.50 eV and the stretched side −2.38, and neither counts as a result.", "The least direct gap changes by −35 meV when squeezed and by +33 meV when stretched, so its dE/d ln V is 1.71 eV and its dE/dP is −35.4 meV per GPa."]}, "run_times": {"this_property": ["r²SCAN relaxation in a fixed cell, 7 runs (6 atoms, 338 k-points): from 11 s (1 step) to 22 s (3 steps) on 4 vCPUs (AMD EPYC), summing to 2.0 min.", "r²SCAN single point with band energies, 3 runs (6 atoms, 100 k-points, bands at 42 k-points): 9 to 12 s each on 4 vCPUs (AMD EPYC), summing to 32 s.", "Together these used 10 vCPU-minutes."]}}